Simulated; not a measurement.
{"formula": "Ni14IrGa", "space_group": "Amm2", "property": "electric field gradients and quadrupole couplings", "method": {"name": "r²SCAN", "program": "our DFT code", "known_error": "These runs use our DFT code's usual PAW data, as the ground state did."}, "notes": ["The gradients are for atoms at rest. Vzz is the tensor's principal value of largest size. A coupling is the size of eQVzz/h, for the isotope's tabulated quadrupole moment Q (Stone, IAEA, INDC(NDS)-0833, 2021). A site's number counts its element's sites in the structure's order.", "Spin–orbit coupling is left out, which can move the gradients at and beside Ir. In our tests it moved some heavy elements' by next to nothing, and Bi's in Bi₂Se₃ by over half.", "The gradients are those of the magnetic state, whose order, uneven filling of the orbitals or slight distortion can give a site a gradient or an asymmetry that the structure's symmetry forbids. Where it makes a site's atoms differ, the largest is given. An NQR line leaves out the hyperfine field of that order, which would split it.", "The remaining notes are on the crystal's structure and ground state.", "r²SCAN can give a metal moments that are too large, or that the real one lacks, and can choose the wrong order."], "caution": "Some of these results are doubtful; see the notes after them.", "structure": {"cell": {"a": 8.147, "b": 4.98, "c": 8.681}, "sites": [["Ni", "2a", 0, 0, 0.0005], ["Ni", "2a", 0, 0, 0.5], ["Ni", "4c", 0.2454, 0, 0.1653], ["Ni", "4c", 0.2464, 0, 0.6662], ["Ni", "4d", 0, 0.2505, 0.7493], ["Ni", "4e", 0.5, 0.2487, 0.0815], ["Ni", "8f", 0.2444, 0.2489, 0.9174], ["Ir", "2b", 0.5, 0, 0.3307], ["Ga", "2b", 0.5, 0, 0.8311]], "relaxed_in": "r²SCAN", "starting_structure": "a calculated one from the Alexandria database"}, "values": {"sites": {"Ni1": {"Vzz_1e21_V_per_m2": -1.97, "asymmetry": 0.3, "isotope": "61Ni", "quadrupole_coupling_size_MHz": 7.73, "highest_NQR_line_MHz": 3.92}, "Ni2": {"Vzz_1e21_V_per_m2": 2.47, "asymmetry": 0.06, "isotope": "61Ni", "quadrupole_coupling_size_MHz": 9.67, "highest_NQR_line_MHz": 4.84}, "Ni3": {"Vzz_1e21_V_per_m2": -2.05, "asymmetry": 0.74, "isotope": "61Ni", "quadrupole_coupling_size_MHz": 8.04, "highest_NQR_line_MHz": 4.37}, "Ni4": {"Vzz_1e21_V_per_m2": 1.82, "asymmetry": 0.7, "isotope": "61Ni", "quadrupole_coupling_size_MHz": 7.14, "highest_NQR_line_MHz": 3.85}, "Ni5": {"Vzz_1e21_V_per_m2": 0.26, "asymmetry": 0.19, "isotope": "61Ni", "quadrupole_coupling_size_MHz": 1.0, "highest_NQR_line_MHz": 0.506}, "Ni6": {"Vzz_1e21_V_per_m2": -2.02, "asymmetry": 0.12, "isotope": "61Ni", "quadrupole_coupling_size_MHz": 7.89, "highest_NQR_line_MHz": 3.96}, "Ni7": {"Vzz_1e21_V_per_m2": -1.89, "asymmetry": 0.21, "isotope": "61Ni", "quadrupole_coupling_size_MHz": 7.39, "highest_NQR_line_MHz": 3.72}, "Ir": {"Vzz_1e21_V_per_m2": 5.19, "asymmetry": 0.28, "Vzz_axis": "along a", "isotope": "191Ir", "quadrupole_coupling_size_MHz": 102, "highest_NQR_line_MHz": 51.9}, "Ga": {"Vzz_1e21_V_per_m2": -5.31, "asymmetry": 0.12, "isotope": "69Ga", "quadrupole_coupling_size_MHz": 21.9, "highest_NQR_line_MHz": 11.0}}}, "ground_state": {"method": "r²SCAN", "program": "our DFT code", "energy_above_hull_meV_per_atom": 38, "magnetic_order": "ferromagnetic"}, "notes_on_the_results": {"notes": ["By Löwdin's projections in our DFT code, Ir's d orbitals hold 8.13 electrons, and dxy + dx²−y² − (dxz + dyz)/2 − dz² is +0.03, with z along the axis of Vzz. These counts move charge from anions to cations, so they compare only between sites with like neighbours, and to about 0.03 electron. A positive imbalance makes Vzz more positive, but uneven p orbitals, which aren't counted, often outweigh it.", "The gradient at Ir is less sure than the known error says.", "The gradient at Ni1, Ni2, Ni3, Ni4, Ni5, Ni6 and Ni7 is less sure than the known error says. In our repeats of gradients over 0.3 × 10²¹ V/m² that passed our other checks, our DFT code's and VASP's sizes differed by over a quarter at 17 of 48 sites of Ni, against 4% of the sites of most other elements.", "At Ni1, Ni2, Ni3, Ni4, Ni5, Ni6, Ni7 and Ga, a coarser mesh of k-points may change the gradient by up to a quarter, or by 0.04 × 10²¹ V/m² where it is small."]}, "run_times": {"this_property": ["Our DFT code, r²SCAN single point with electric field gradients (16 atoms, 1,024 k-points, spin-polarised): 8.0 min on 16 vCPUs (Intel Xeon).", "Our DFT code, r²SCAN single point with electric field gradients on a coarser k-mesh as a check (16 atoms, 480 k-points, spin-polarised): 2.9 min on 16 vCPUs (Intel Xeon).", "Our DFT code, r²SCAN single point (16 atoms, 1,296 k-points, spin-polarised): 17 min on 16 vCPUs (Intel Xeon).", "Together these used 7.4 vCPU-hours."]}}